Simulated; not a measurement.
{"formula": "MgRh2RuO6", "space_group": "R3", "property": "a calculation that gave no result", "of": {"calculation": "magnetocrystalline anisotropy", "settings": {"functional": "r2SCAN", "self-consistent": false}}, "method": {"name": "magnetocrystalline anisotropy, for the crystal as relaxed in r²SCAN", "program": "dft"}, "notes": ["The remaining notes are on the crystal's structure and ground state.", "r²SCAN can choose the wrong magnetic order, or give one to a crystal that really has none."], "caution": "The crystal's structure or ground state is in some doubt; see the notes after the results.", "structure": {"cell": {"a": 5.099, "c": 13.978}, "sites": [["Mg", "3a", 0, 0, 0], ["Rh", "3a", 0, 0, 0.1978], ["Rh", "3a", 0, 0, 0.7021], ["Ru", "3a", 0, 0, 0.5087], ["O", "9b", 0.0007, 0.698, 0.6024], ["O", "9b", 0.0069, 0.3148, 0.1047]], "relaxed_in": "r²SCAN", "starting_structure": "a calculated one from the Alexandria database"}, "ground_state": {"method": "r²SCAN", "program": "dft", "energy_above_hull_meV_per_atom": 40, "magnetic_order": "ferromagnetic"}, "notes_on_the_results": {"notes": ["The anisotropy is not settled, since second variation couldn't be solved, and self-consistent runs alone aren't made for an order of so low a symmetry. The finest k-mesh has 180 points, with a smearing of 0.05 eV.", "The remaining notes are on the crystal's structure and ground state.", "A distortion to a lower symmetry strains the crystal by up to 1.1% and shifts atoms by up to 0.04 Å, which is averaged out in the structure that is given.", "Without a U, the gap in r²SCAN of a compound with moments on an open d shell can be several times too narrow.", "The ground state leaves out spin–orbit coupling, which is strong on Ru, and can change or remove the moments, and with them the order and any gap."]}, "run_times": {"this_calculation": ["r²SCAN single point with force-theorem magnetic anisotropy, stopped by an error (10 atoms, 180 k-points, spin-polarised): 46 s on 16 vCPUs (AMD EPYC).", "r²SCAN single point (10 atoms, 180 k-points, spin-polarised): 28 s on 16 vCPUs (AMD EPYC).", "pymatgen, Ewald sums of magnetic dipoles: 1 s on 4 vCPUs (AMD EPYC).", "Together these used 20 vCPU-minutes."]}}